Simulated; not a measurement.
{"formula": "InSnMoO6", "space_group": "P4_2nm", "property": "effective masses", "method": {"name": "r²SCAN+U without spin–orbit coupling or phonons, as the bare bands' conductivity masses, averaged over each edge's carriers at 300 K", "program": "The DFT code and BoltzTraP2 26.3.1", "known_error": "We have no test on magnets, whose masses depend strongly on the functional and the U."}, "notes": ["A carrier's mass is the harmonic mean over directions.", "The distance to the next band is the least at one k-point, among the states within 0.1 eV of the edge.", "Spin–orbit coupling on its heavy atoms can change the masses markedly.", "The moments are held in their order, which a real crystal may have lost at 300 K. Another order, even of nearly the same energy, can halve or double a heavy mass.", "These masses can depend strongly on the U, and with the same U two codes differed by a quarter in one of our tests. Real carriers in such a crystal may hop as small polarons, which are left out.", "Coordinates of k are in the reciprocal axes of the conventional cell.", "The remaining notes are on the crystal's structure and ground state.", "The gap in r²SCAN+U may be too narrow, but a U on Mo or W can also open a gap in a crystal that is really a metal.", "r²SCAN+U can choose the wrong magnetic order, or give one to a crystal that really has none.", "A U can give moments to a compound with one d electron that really has none, as it does the metal SrVO₃, and VO₂, whose ions really pair."], "values": {"electron_mass_mₑ": 2.4, "electron_masses_by_direction_mₑ": {"in the ab plane": 1.6, "along c": 26}, "electron_density_of_states_mass_mₑ": 4.4, "effective_density_of_conduction_states_at_300_K_per_cm3": 2.3e+20, "conduction_bottom_at": "near k = (0.35, 0.35, 0)", "distance_to_the_next_conduction_band_of_its_spin_eV": 0.27, "hole_mass_mₑ": 2.6, "hole_masses_by_direction_mₑ": {"in the ab plane": 2.4, "along c": 2.9}, "hole_density_of_states_mass_mₑ": 5.1, "effective_density_of_valence_states_at_300_K_per_cm3": 2.9e+20, "valence_top_at": "near k = (0.26, 0.26, 0)", "distance_to_the_next_valence_band_of_its_spin_eV": 0.61}, "structure": {"cell": {"a": 4.729, "c": 9.691}, "sites": [["In", "2a", 0, 0, 0], ["Sn", "2a", 0, 0, 0.3337], ["Mo", "2a", 0, 0, 0.666], ["O", "4c", 0.1852, 0.1852, 0.5061], ["O", "4c", 0.1961, 0.1961, 0.8237], ["O", "4c", 0.2116, 0.2116, 0.1742]], "relaxed_in": "r²SCAN+U (U = 2.7 eV on Mo)", "starting_structure": "a calculated one from the Alexandria database"}, "ground_state": {"method": "r²SCAN+U", "program": "dft", "energy_above_hull_meV_per_atom": 18, "magnetic_order": "antiferromagnetic"}, "notes_on_the_results": {"notes": ["The valence band comes within 0.02 eV of its top at a point near k = (0.3, 0.23, 0) too."]}, "run_times": {"this_property": ["r²SCAN+U single point with band energies, 6 runs (18 atoms, 192 k-points, spin-polarised): from 21 s (bands at 1 k-point) to 81 s (bands at 320 k-points) on 16 vCPUs (AMD EPYC), summing to 5.0 min.", "BoltzTraP2, band interpolation and Boltzmann transport (18 atoms, 8 bands, 548 irreducible k-points): 6 s on 4 vCPUs (AMD EPYC).", "Together these used 81 vCPU-minutes."]}}